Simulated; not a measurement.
{"formula": "Ta3Ir4Zn", "space_group": "P4/mmm", "property": "electric field gradients and quadrupole couplings", "method": {"name": "r²SCAN", "program": "dft", "known_error": "In our tests on 74 crystals, 83 quadrupole couplings of various elements lay typically 10% from the measured ones, and within 25% four times in five, though small ones can be far off."}, "notes": ["Spin–orbit coupling is left out, which can move the gradients at and beside Ta and Ir. In our tests it moved some heavy elements' by next to nothing, and Bi's in Bi₂Se₃ by over half."], "caution": "Some of these results are doubtful; see the notes after them.", "structure": {"cell": {"a": 2.901, "c": 14.571}, "sites": [["Ta", "1a", 0, 0, 0], ["Ta", "2g", 0, 0, 0.2619], ["Ir", "2h", 0.5, 0.5, 0.1298], ["Ir", "2h", 0.5, 0.5, 0.3849], ["Zn", "1b", 0, 0, 0.5]], "relaxed_in": "r²SCAN", "starting_structure": "a calculated one from the Alexandria database"}, "values": {"sites": null}, "ground_state": {"method": "r²SCAN", "program": "dft", "energy_above_hull_meV_per_atom": 66, "magnetic_order": "none"}, "notes_on_the_results": {"notes": ["The gradients are for atoms at rest. Vzz is the tensor's principal value of largest size, in 10²¹ V/m², and η its asymmetry. C_Q is the size of eQVzz/h, for ¹⁹¹Ir, which has spin 3/2 and Q = +816 mb (Stone, IAEA, INDC(NDS)-0833, 2021). A site's number counts its element's sites in the structure's order. None is given as a value, since a gradient at Ir didn't settle.", "The gradient at Ir1 didn't settle, since its Vzz of about +0.20 changes by 0.29 on a coarser mesh of k-points.", "At Ir2, Vzz = +9.07 along c and η = 0, so ¹⁹¹Ir has C_Q = 179 MHz and its NQR line at 89.5 MHz. A coarser mesh of k-points changes it by 5%.", "By Löwdin's projections, Ir2's d orbitals hold 8.13 electrons, and dxy + dx²−y² − (dxz + dyz)/2 − dz² is −0.03, with z along the axis of Vzz. These counts move charge from anions to cations, so they compare only between sites with like neighbours, and to about 0.03 electron. A positive imbalance makes Vzz more positive, but uneven p orbitals, which aren't counted, often outweigh it.", "Vzz at other sites: Ta1 +6.55, Ta2 +2.15, Zn +0.07. Vzz at Zn is unsure, since it changes much with the k-points.", "At another element's site that isn't called unsure, a coarser mesh of k-points may change the gradient by up to a quarter, or by 0.04 × 10²¹ V/m² where it is small."]}, "run_times": {"this_property": ["r²SCAN single point with electric field gradients (8 atoms, 3,136 k-points, 800 eV cutoff): 88 s on 16 vCPUs (AMD EPYC).", "r²SCAN single point with electric field gradients (8 atoms, 1,452 k-points, 800 eV cutoff): 1.9 min on 4 vCPUs (AMD EPYC).", "r²SCAN single point (8 atoms, 864 k-points): 28 s on 4 vCPUs (AMD EPYC).", "Together these used 33 vCPU-minutes."]}}